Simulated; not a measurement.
{"formula": "AlN", "space_group": "P6_3mc", "property": "lattice thermal conductivity", "of": {"temperature_K": 600}, "method": {"name": "the phonons' Boltzmann equation with three-phonon, four-phonon and isotope scattering, and wave-like tunnelling between branches, on forces from r²SCAN", "program": "The DFT code, phono3py 4.13 and FourPhonon 1.3, with our own scripts for the force constants", "known_error": "In our test of r²SCAN near 300 K on 44 crystals that are bonded in three dimensions, it lay typically 13% above single crystals' measured values and 50% above polycrystals', and one in ten was off by a factor of 2."}, "notes": ["The conductivity is a mean over directions, for the perfect lattice as it is at 0 K, whether or not that survives to this temperature.", "The force constants were fitted to the forces in 108 randomly displaced supercells, with Born charges found by perturbation theory with r²SCAN.", "The strongest bonds set the cubic forces' share, which says little of a loosely held atom.", "The carriers' medians are weighted by the heat that each mode carries, and that of the free path needn't be the product of the other two. These medians follow whichever modes still carry the heat, so more scattering can raise them.", "Branches are counted from the lowest at each wavevector.", "The phonons' mesh has 3,971 wavevectors, and a listed mode's share of the heat is that of all its equivalent wavevectors together. The modes nearest Γ also stand for the longer waves that the mesh misses, so their shares, and those of the lowest frequencies, depend on the mesh.", "The grains' walls are taken to scatter every phonon.", "Wavevectors q are in the reciprocal axes of the conventional cell.", "The remaining notes are on the crystal's structure and ground state.", "The gap in r²SCAN is typically 20 to 30% too narrow, by our tests."], "caution": "The crystal's structure or ground state is in some doubt; see the notes after the results.", "structure": {"cell": {"a": 3.107, "c": 4.978}, "sites": [["Al", "2b", "1/3", "2/3", 0], ["N", "2b", "1/3", "2/3", 0.3816]], "relaxed_in": "r²SCAN", "starting_structure": "a measured one from the Crystallography Open Database"}, "values": {"conductivity_W_per_m_K": 130, "conductivity_by_axis_W_per_m_K": {"a": 130, "b": 130, "c": 120}, "isotopically_pure_conductivity_W_per_m_K": 130, "conductivity_in_100_nm_grains_W_per_m_K": 64, "lattice_thermal_diffusivity_mm2_per_s": 37, "isochoric_heat_capacity_MJ_per_m3_K": 3.44, "heat_carriers": {"median_free_path_nm": 73, "median_speed_km_per_s": 6.0, "median_lifetime_ps": 10, "percent_of_heat_capacity_that_carries_half_the_heat": 3.5}, "frequency_below_which_heat_is_carried_cm-1": {"50%": 204, "90%": 417}, "percent_of_heat_by_frequency_cm-1": {"0 to 50": 5, "50 to 100": 20, "100 to 150": 13, "150 to 200": 11, "200 to 250": 12, "250 to 300": 13, "300 to 350": 9, "350 to 400": 6, "400 to 450": 3, "450 to 500": 3, "over 500": 5}, "percent_of_heat_by_branch": {"1": 26, "2": 27, "3": 24, "4": 9, "5": 9, "6": 3, "7 to 12": 2}, "modes_that_carry_the_most_heat": [{"branch": 3, "at": "q = (1/19, 0, 0)", "equivalent_wavevectors": 6, "frequency_cm-1": 72, "speed_km_per_s": 11, "lifetime_ps": 210, "percent_of_heat": 5.3}, {"branch": 3, "at": "q = (1/19, 0, 1/11)", "equivalent_wavevectors": 12, "frequency_cm-1": 94, "speed_km_per_s": 11, "lifetime_ps": 79, "percent_of_heat": 3.3}, {"branch": 2, "at": "q = (1/19, 0, 0)", "equivalent_wavevectors": 6, "frequency_cm-1": 42, "speed_km_per_s": 6.3, "lifetime_ps": 240, "percent_of_heat": 2.0}, {"branch": 1, "at": "q = (1/19, 0, 1/11)", "equivalent_wavevectors": 12, "frequency_cm-1": 56, "speed_km_per_s": 6.3, "lifetime_ps": 140, "percent_of_heat": 2.0}, {"branch": 1, "at": "q = (1/19, 0, 0)", "equivalent_wavevectors": 6, "frequency_cm-1": 40, "speed_km_per_s": 6.2, "lifetime_ps": 210, "percent_of_heat": 1.7}, {"branch": 2, "at": "q = (1/19, 0, 1/11)", "equivalent_wavevectors": 12, "frequency_cm-1": 57, "speed_km_per_s": 6.8, "lifetime_ps": 79, "percent_of_heat": 1.4}, {"branch": 1, "at": "q = (1/19, 1/19, 1/11)", "equivalent_wavevectors": 12, "frequency_cm-1": 76, "speed_km_per_s": 6.0, "lifetime_ps": 110, "percent_of_heat": 1.2}, {"branch": 2, "at": "q = (1/19, 1/19, 1/11)", "equivalent_wavevectors": 12, "frequency_cm-1": 83, "speed_km_per_s": 6.5, "lifetime_ps": 78, "percent_of_heat": 1.0}], "heat_capacity_weighted_anharmonic_linewidth_percent_of_frequency": 0.49, "cubic_forces_at_classical_thermal_displacements_percent_of_harmonic": 18, "four_phonon_percent_of_heat_carrying_phonons_scattering": 5, "tunnelling_percent_of_conductivity": 0}, "measured": ["The measured thermal conductivity of the lattice is 321 W/(m K), along c, at room temperature, by time-domain thermoreflectance, on a thick single-crystal film (Cheng et al., arXiv:1911.01595, 2019).", "Defects scatter too, so a real sample's value tends to lie below a perfect crystal's."], "ground_state": {"method": "r²SCAN", "program": "dft", "energy_above_hull_meV_per_atom": 0, "magnetic_order": "none"}, "notes_on_the_results": {"notes": ["The conductivity would be 7% higher without four-phonon scattering, and 8% lower in the relaxation-time approximation.", "Our own correction for the longest sound waves, which phono3py's mesh samples poorly, gives 8% of the conductivity.", "A separate calculation of its harmonic spectrum, by frozen waves, found no imaginary mode at its own wavevectors.", "The remaining notes are on the crystal's structure and ground state.", "Only estimates put some other structures of this formula higher, so one may still be lower. They rest partly on a stored DFT result in the DFT code's r²SCAN, and partly on structures that a learned potential relaxed, and DFT didn't."]}, "run_times": {"this_property": ["Drawing of randomly displaced supercells: 1 s on 4 vCPUs (AMD EPYC).", "r²SCAN single point, 112 runs: from 3 s (16 atoms, 18 k-points) to 15 s (32 atoms, 18 k-points) on 4 vCPUs (Intel Xeon), summing to 10 min.", "r²SCAN DFPT permittivity and Born charges with their ground state (4 atoms, 320 k-points, 384-point k-mesh for the field's response in a reduced basis): 17 s on 4 vCPUs (Intel Xeon).", "phono3py and FourPhonon, phonon Boltzmann transport with three-phonon scattering and randomly sampled four-phonon processes, after a fit of force constants to given forces (4 atoms, 3,971 three-phonon q-points): 4.7 min on 16 vCPUs (AMD EPYC).", "Together these used 2.0 vCPU-hours."]}}